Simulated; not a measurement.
{"formula": "NpFeRh2", "space_group": "P4/mmm", "property": "Bader charges", "method": {"name": "r²SCAN, with Bader's analysis of the density", "program": "our DFT code", "known_error": "In our tests on over 100 crystals, our DFT code's and VASP's mean charges of an element differed by 0.01 e in the median, and by about 0.3 e at most, in perchlorates, where our DFT code's match a calculation with all the electrons."}, "notes": ["A Bader charge is not an oxidation state: in a salt it's usually smaller, and in an alloy it also counts how the atoms share the space.", "Our own script averages the atoms' charges, and gives any maximum of the density on a bond between two like atoms of a non-metal or metalloid to those atoms.", "Electrons between the atoms, as in an electride, count as an atom's unless the density has a maximum there.", "The values leave out spin–orbit coupling.", "The remaining notes are on the crystal's structure and ground state.", "r²SCAN puts the magnetic metals Cr, Fe and Co too low in energy beside many of their compounds, so one that has been made can seem unstable, most of all where that element is among its competing phases.", "A partly filled 5f shell has several states in r²SCAN, and a calculation can end in one that is up to 0.1 eV per atom above the lowest, with another gap and another ranking of the magnetic orders. In our tests, r²SCAN's volumes for metals with moments on uranium, plutonium or americium ran from 6% too small to 15% too large.", "The ground state's moments on neptunium are the spins alone, without the orbital moments that spin–orbit coupling brings. The real moments on neptunium, and their order, may be quite different, and in many such metals they vanish.", "DFT can miss strong correlation in the 5f bands of neptunium, so the real states at the Fermi level may be quite different.", "r²SCAN can give a metal moments that are too large, or that the real one lacks, and can choose the wrong order."], "values": {"mean_charges_e": {"Np": 1.19, "Fe": 0.34, "Rh": -0.76}, "mean_basin_volumes_Å3": {"Np": 17.3, "Fe": 12.2, "Rh": 17.4}}, "structure": {"cell": {"a": 4.136, "c": 3.757}, "sites": [["Np", "1a", 0, 0, 0], ["Fe", "1c", 0.5, 0.5, 0], ["Rh", "2e", 0, 0.5, 0.5]], "relaxed_in": "r²SCAN", "starting_structure": "a calculated one from the Alexandria database"}, "ground_state": {"method": "r²SCAN", "program": "our DFT code", "energy_above_hull_meV_per_atom": 32, "magnetic_order": "ferrimagnetic"}, "run_times": {"this_property": ["Our DFT code, r²SCAN single point with Bader charges (4 atoms, 3,072 k-points, spin-polarised): 1.8 min on 4 vCPUs (Intel Xeon)."]}}